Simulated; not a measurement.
{"formula": "CrPt9Ga2", "space_group": "P4/mmm", "property": "Bader charges", "method": {"name": "r²SCAN, with Bader's analysis of the density", "program": "our DFT code", "known_error": "In our tests on over 100 crystals, our DFT code's and VASP's mean charges of an element differed by 0.01 e in the median, and by about 0.3 e at most, in perchlorates, where our DFT code's match a calculation with all the electrons."}, "notes": ["A Bader charge is not an oxidation state: in a salt it's usually smaller, and in an alloy it also counts how the atoms share the space.", "Our own script averages the atoms' charges, and gives any maximum of the density on a bond between two like atoms of a non-metal or metalloid to those atoms.", "Electrons between the atoms, as in an electride, count as an atom's unless the density has a maximum there.", "The values leave out spin–orbit coupling.", "The remaining notes are on the crystal's structure and ground state.", "r²SCAN puts the magnetic metals Cr, Fe and Co too low in energy beside many of their compounds, so one that has been made can seem unstable, most of all where that element is among its competing phases.", "r²SCAN can give a metal moments that are too large, or that the real one lacks, and can choose the wrong order."], "caution": "The crystal's structure or ground state is in some doubt; see the notes after the results.", "values": {"mean_charges_e": {"Cr": 1.21, "Pt": -0.35, "Ga": 0.99}, "mean_basin_volumes_Å3": {"Cr": 9.4, "Pt": 16.5, "Ga": 10.3}}, "structure": {"cell": {"a": 3.912, "c": 11.678}, "sites": [["Cr", "1a", 0, 0, 0], ["Pt", "1c", 0.5, 0.5, 0], ["Pt", "2e", 0, 0.5, 0.5], ["Pt", "2h", 0.5, 0.5, 0.3328], ["Pt", "4i", 0, 0.5, 0.1654], ["Ga", "2g", 0, 0, 0.3344]], "relaxed_in": "r²SCAN", "starting_structure": "a calculated one from the Alexandria database"}, "ground_state": {"method": "r²SCAN", "program": "our DFT code", "energy_above_hull_meV_per_atom": 20, "magnetic_order": "ferromagnetic", "kind_of_order_is_decided_in_this_method": false}, "notes_on_the_results": {"notes": ["The remaining notes are on the crystal's structure and ground state.", "The magnetic order is undecided, since the lowest states are too close to rank with confidence."]}, "run_times": {"this_property": ["Our DFT code, r²SCAN single point with Bader charges (12 atoms, 648 k-points, spin-polarised): 36 s on 16 vCPUs (AMD EPYC)."]}}